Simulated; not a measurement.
{"formula": "SrV2SiO8", "space_group": "P-3", "property": "effective masses", "method": {"name": "r²SCAN without spin–orbit coupling or phonons, as the bare bands' conductivity masses, averaged over each edge's carriers at 300 K", "program": "The DFT code and BoltzTraP2 26.3.1"}, "notes": ["A carrier's mass is the harmonic mean over directions.", "The distance to the next band is the least at one k-point, among the states within 0.1 eV of the edge.", "Coordinates of k are in the reciprocal axes of the conventional cell.", "The remaining notes are on the crystal's structure and ground state.", "In our tests on thirteen oxides of pentavalent V, the gap in r²SCAN was from 13% narrower than the measured one to 30% wider, and more often wider."], "caution": "Some of these results are doubtful; see the notes after them.", "structure": {"cell": {"a": 5.228, "c": 6.648}, "sites": [["Sr", "1a", 0, 0, 0], ["V", "2d", "1/3", "2/3", 0.2662], ["Si", "1b", 0, 0, 0.5], ["O", "2d", "1/3", "2/3", 0.019], ["O", "6g", 0.1029, 0.3061, 0.3401]], "relaxed_in": "r²SCAN", "starting_structure": "a calculated one from the Alexandria database"}, "values": {"electron_mass_mₑ": 8.0, "electron_masses_by_direction_mₑ": {"in the ab plane": 7.2, "along c": 10}, "electron_density_of_states_mass_mₑ": 18, "effective_density_of_conduction_states_at_300_K_per_cm3": 2e+21, "conduction_bottom_at": "near k = (0.42, −0.38, 0.16)", "distance_to_the_next_conduction_band_eV": 0.0, "hole_mass_mₑ": 2.5, "hole_masses_by_direction_mₑ": {"in the ab plane": 1.7, "along c": 33}, "hole_density_of_states_mass_mₑ": 3.3, "effective_density_of_valence_states_at_300_K_per_cm3": 1.5e+20, "valence_top_at": "A", "distance_to_the_next_valence_band_eV": 0.18}, "ground_state": {"method": "r²SCAN", "program": "dft", "energy_above_hull_meV_per_atom": 50, "magnetic_order": "none"}, "notes_on_the_results": {"notes": ["HSE06 puts the conduction bottom at M, so the electrons' masses may differ from these."], "on_the_method": {"known_error": "We have no test on bands as narrow as its electrons', whose masses depend strongly on the functional, and whose real carriers often hop as small polarons, while in our tests the holes' masses of nine semiconductors were 13% off HSE06's."}}, "run_times": {"this_property": ["r²SCAN single point with band energies, 3 runs (12 atoms, 72 k-points): from 6 s (bands at 1 k-point) to 13 s (bands at 100 k-points) on 4 vCPUs (AMD EPYC), summing to 30 s.", "r²SCAN single point with band energies, 3 runs (12 atoms, 72 k-points): from 7 s (bands at 300 k-points) to 9 s (bands at 320 k-points) on 16 vCPUs (AMD EPYC), summing to 24 s.", "BoltzTraP2, band interpolation and Boltzmann transport (12 atoms, 7 bands, 428 irreducible k-points): 9 s on 4 vCPUs (AMD EPYC).", "Together these used 9.0 vCPU-minutes."]}}